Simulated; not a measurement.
{"formula": "Ta6MoIr", "space_group": "I4/mmm", "property": "orbital make-up of the electronic states", "method": {"name": "r²SCAN, with Löwdin's projections of the states", "program": "our DFT code", "known_error": "In our tests on 61 crystals, our DFT code and VASP agreed within 0.05 eV on a centre and 1 point on a share nine times in ten, but another choice of orbitals often changes a share by 10 to 60% of itself, and typically moves a centre by 0.1 eV, or by 0.3 for an early metal's d and 0.7 for a metal's p."}, "notes": ["Our DFT code projects the states on free atoms' orbitals, made orthogonal by Löwdin's method, and our own script averages over energy, so counts and shares are approximate.", "A shell's centre is the mean energy of the middle 80% of its filled states, over all its element's atoms, and its marks are the means around their 10% and 90% points. Its count includes its share of the bonds, so a formally empty shell has one too.", "Energies are from the Fermi level, and states are counted down to −12 eV, or −17 for Ta 5d and Mo 4d. A shell may have gaps between its marks, so its centre is a mean and needn't be a level. Weight in a distant band can pull a mark far out, and the centre too.", "Densities of states are of both spins, and are converged to about 5%, except beside narrow peaks and in dips. Those at the Fermi level are averaged over about 0.1 eV, so beside a steep edge they take in its tail.", "The rest of the states lies in shells that aren't named, such as most elements' outer s, or in no orbital, as between the atoms. Most metals' empty p shells aren't projected on, so their neighbours' counts and shares take in part of that weight.", "These states are calculated without spin–orbit coupling, which would split Ir 5d and Ta 5d."], "structure": {"cell": {"a": 4.549, "c": 13.212}, "sites": [["Ta", "4e", 0, 0, 0.2485], ["Ta", "8g", 0, 0.5, 0.1213], ["Mo", "2a", 0, 0, 0], ["Ir", "2b", 0, 0, 0.5]], "relaxed_in": "r²SCAN", "starting_structure": "a calculated one from the Alexandria database"}, "values": {"filled_shells": {"Ta 5d": {"electrons_per_atom": 4.0, "centre_eV": -2.22, "lower_mark_eV": -4.6, "upper_mark_eV": -0.6}, "Mo 4d": {"electrons_per_atom": 5.4, "centre_eV": -2.18, "lower_mark_eV": -4.7, "upper_mark_eV": -0.7}, "Ir 5d": {"electrons_per_atom": 7.8, "centre_eV": -3.91, "lower_mark_eV": -5.1, "upper_mark_eV": -1.9}}, "states_at_the_fermi_level_per_eV_per_atom": 0.48, "mean_states_per_eV_per_atom_in_ranges_from_the_fermi_level": {"−1.5 to 0 eV": 1.06, "−0.3 to 0 eV": 0.56, "0 to 0.3 eV": 0.43, "0 to 1.5 eV": 0.61}, "shares_at_the_fermi_level_percent": {"Ta 5d": 67, "Mo 4d": 9, "Ir 5d": 5, "the rest": 19}, "states_at_the_fermi_level_per_eV_per_atom_of_its_element": {"Ta 5d": 0.43, "Mo 4d": 0.35, "Ir 5d": 0.19}}, "ground_state": {"method": "r²SCAN", "program": "our DFT code", "energy_above_hull_meV_per_atom": 17, "magnetic_order": "none"}, "notes_on_the_results": {"notes": ["Within 1.5 eV of the Fermi level the density of states, per eV and atom and averaged over about 0.1 eV, is highest (1.39) at the lower end of that range. Within 1.5 eV of the Fermi level it is lowest (0.41) at +0.35 eV."]}, "run_times": {"this_property": ["Our DFT code, r²SCAN single point with density of states (8 atoms, 8×8×8 k-mesh, 15×15×15 k-mesh for the density of states): 15 s on 16 vCPUs (AMD EPYC)."]}}